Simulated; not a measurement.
{"formula": "Bi2GeO5", "space_group": "Cmc2_1", "property": "point defect", "of": {"defect": "Ge on Bi's site"}, "method": {"name": "DD-RSH-CAM supercell at one k-point, with the atoms relaxed from where r²SCAN left them after a search in PBEsol, and corrected for its size, with r²SCAN's changes of energy in a larger supercell of 144 atoms", "program": "VASP 6.6.1, with our DFT code for the band gap and the permittivities, and pydefect 0.10.1 for the correction", "known_error": "This sort of defect wasn't checked systematically, but donors' levels deeper than 0.1 eV were 0.4 eV from measured ones on average, and anion vacancies' 0.2 eV; those tests had no larger supercell and no relaxation in the hybrid."}, "notes": ["Charges from +3 to −1 were calculated, in a supercell of 64 atoms whose images lie 9.9 Å apart. There, at one mean-value k-point, away from Γ, VASP relaxed 35 defect structures with PBEsol, and then, with r²SCAN, the best at each charge that the defect held. A relaxation stops, often at its first step in the second functional, once it is predicted to gain under 4 meV more in the first or 8 meV in the second, and that gain is counted. One that runs out of steps may have up to 50 meV left. The size correction (after Kumagai and Oba) uses a static permittivity of 21 to 41 by axis.", "In our tests on nine oxides of Zn, Cd or main-group metals, DD-RSH-CAM's gap was always wider than the measured one, by 0.7 eV on average. So this gap may be too wide, and levels may lie nearer one edge or both than is given.", "The remaining notes are on the crystal's structure and ground state.", "With spin–orbit coupling a gap in r²SCAN is usually too narrow, so it needn't be nearer the real one than the gap without."], "caution": "Some of these results are doubtful; see the notes after them.", "structure": {"cell": {"a": 15.722, "b": 5.519, "c": 5.401}, "sites": [["Bi", "8b", 0.1684, 0.2193, 0], ["Ge", "4a", 0, 0.3138, 0.4578], ["O", "4a", 0, 0.4163, 0.7719], ["O", "8b", 0.0959, 0.1682, 0.4065], ["O", "8b", 0.2481, 0.0146, 0.7236]], "relaxed_in": "r²SCAN", "starting_structure": "a calculated one from the Materials Project"}, "values": {"host_band_gap_eV": 4.88, "stable_charges": [3, 1, -1], "transition_levels": [{"charges": "+3/+1", "above_valence_band_eV": 1.39, "below_conduction_band_eV": 3.49}, {"charges": "+1/-1", "above_valence_band_eV": 3.13, "below_conduction_band_eV": 1.75}]}, "ground_state": {"method": "r²SCAN", "program": "our DFT code", "energy_above_hull_meV_per_atom": 9, "magnetic_order": "none"}, "notes_on_the_results": {"notes": ["VASP then relaxed the perfect cell and five of the defect's structures in DD-RSH-CAM, on the same lattice. The perfect cell's atoms moved by up to 0.16 Å, which gained 0.89 eV, and the defect's structures were given the same moves beforehand. The valence-band top is the perfect cell's highest level, moved by r²SCAN's step from its k-point to the true top. The gap of 4.88 eV is DD-RSH-CAM's by our DFT code on r²SCAN's structure, plus the 0.22 eV by which relaxing widened it at the cell's k-point. These values leave out spin–orbit coupling, which narrows the ground state's gap by 0.27 eV. DD-RSH-CAM's share of exact exchange falls from 100% at short range to 21% at long range, which is the inverse of the crystal's electronic permittivity, and is half way between at 0.4 Å.", "With r²SCAN, VASP also relaxed the states that are stable or nearly so in a larger supercell, of 144 atoms whose images lie 12.6 Å apart, and corrected them likewise. That changed their energies by +0.20 eV at +3, +0.20 eV at +2, +0.24 eV at +1, +0.09 eV at 0 and +0.02 eV at −1. DD-RSH-CAM wasn't run in that cell, and its energies at those charges are given the same changes. A still larger cell might move a level by up to as much again, either way.", "As the Fermi level rises through the gap, the defect's charge goes from +3 to +1, then −1. (+3/+1) lies 1.39 eV above the valence-band top and 3.49 eV below the conduction-band bottom. It takes more than one electron at once (negative U), and there the charge +2 lies 0.30 eV higher. (+1/−1) lies 3.13 eV above the valence-band top and 1.75 eV below the conduction-band bottom. It takes more than one electron at once (negative U), and there the charge 0 lies 0.39 eV higher.", "Counting from the valence-band top, the study from r²SCAN's energies, in HSE06's gap of 3.8 eV, has (+3/+1) at 0.76 eV; (+1/−1) at 2.36 eV. That puts (+3/+1) 3.00 eV and (+1/−1) 1.40 eV below HSE06's conduction-band bottom.", "At a charge of −1, it has 3 O at 1.91 to 1.99 Å, where Bi had 5 O at 2.11 to 2.45 Å (of which 2 O are now 2.77 Å away), and lies 0.3 Å off the site. At a charge of +1, it has 5 O at 1.79 to 1.88 Å, where Bi had 5 O at 2.11 to 2.45 Å (of which 2 O are now 3.60 to 3.71 Å away), and lies 1.7 Å off the site. At a charge of +3, it has 5 O at 1.77 to 1.87 Å, where Bi had 5 O at 2.11 to 2.45 Å, and lies 0.6 Å off the site, and one O atom has moved 1.5 Å towards the defect's site.", "The defect's own relaxation in DD-RSH-CAM gained 0.56 eV at +3, 0.54 eV at +2, 0.44 eV at +1, 0.11 eV at 0 and 0.08 eV at −1.", "The following capture's numbers are only for information, and aren't settled, since one of its two states isn't counted as stable. At a charge of −1 the defect can capture a hole from the valence-band top, which frees 2.74 eV. The atoms then move, by 5.3 amu^½ Å in mass-weighted distance, and give 1.50 eV to phonons, so the emission peaks at 1.24 eV. Of that relaxation, 0.36 eV is the correction for the cell's size, mostly for the ions' polarisation beyond it. The motion and its forces are only those within the cell. By the forces that set off that motion, the phonons' mean energy is 53 meV, and so the Huang–Rhys factor is 29. That makes the band 0.66 eV wide at half its height in the cold, and 0.76 eV at 300 K. The two states' parabolas cross 0.25 eV up, which is the classical barrier to capture without light. Any error in DD-RSH-CAM's gap passes into these energies. This capture is at the level (0/−1), 2.74 eV above the valence-band top and 2.14 eV below the conduction-band bottom. That isn't among the levels above, since the state at a charge of 0 misses being stable by 0.39 eV where it comes nearest. In that state, with one unpaired electron and 46% of the atoms' spin on one Ge, it has 4 O at 1.80 to 2.31 Å, where Bi had 5 O at 2.11 to 2.45 Å (of which 1 O is now 2.68 Å away), and lies 0.5 Å off the site.", "At a charge of +3 at least one starting structure didn't settle, or rearranged the whole cell, and is left out.", "Places off the site weren't searched at a charge of −1, and so small an ion may lie lower at one. This Ge has no valence electron left to give once the defect's charge is +1, so at +3 the further holes are on the host's atoms, some of which may have formed a new bond. Only the nearest neighbours are listed, so longer bonds may be left out.", "The remaining notes are on the crystal's structure and ground state.", "Learned potentials relaxed some other structures of this formula and put them higher, and DFT didn't calculate them, so one may still be lower.", "Without spin–orbit coupling, a wide gap in r²SCAN of an oxide of Bi is typically within about 10% of the measured edge of absorption."]}, "run_times": {"this_property": ["Our DFT code, r²SCAN DFPT permittivity and Born charges with their ground state (16 atoms, 36 k-points, further k-points of its own for the field's response): 16 s on 16 vCPUs (AMD EPYC).", "Our DFT code, RPA@r²SCAN dielectric matrix at one q-point with its ground state (16 atoms, 4 k-points, 978 empty bands, 150 eV screening cutoff): 23 s on 16 vCPUs (AMD EPYC).", "Our DFT code, DD-RSH-CAM single point (16 atoms, 24 k-points): 42 s on 16 vCPUs (AMD EPYC).", "Our DFT code, DD-RSH-CAM's screened stand-in single point with band energies (16 atoms, 24 k-points, bands at 2 k-points): 55 s on 16 vCPUs (AMD EPYC).", "Our DFT code, r²SCAN single point (16 atoms, 36 k-points): 23 s on 4 vCPUs (Intel Xeon).", "Our DFT code, HSE06 single point with band energies (16 atoms, 24 k-points, bands at 2 k-points): 41 s on 16 vCPUs (AMD EPYC).", "Our DFT code, r²SCAN single point with band energies (16 atoms, 100 k-points, bands at 4 k-points): 21 s on 4 vCPUs (AMD EPYC).", "Our DFT code, r²SCAN DFPT Γ-point phonons, permittivity and Born charges with their ground state (16 atoms, 36 k-points, further k-points of its own for the field's response): 37 s on 16 vCPUs (AMD EPYC).", "Our DFT code, r²SCAN DFPT Γ-point phonons with their ground state (16 atoms, 200 k-points): 93 s on 16 vCPUs (AMD EPYC).", "pydefect, finite-size charge corrections, 45 runs: 2 to 3 s each on 4 vCPUs (AMD EPYC), summing to 92 s.", "Its runs, timed or not, include those on the perfect crystal, and the semilocal search for the defect's structures."]}}